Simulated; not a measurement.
{"formula": "Hf10NbAlSb4", "space_group": "I422", "property": "Mössbauer parameters", "of": {"nucleus": "121Sb"}, "method": {"name": "r²SCAN", "program": "dft", "known_error": "In our tests its isomer shifts missed 16 measured ones by 0.5 mm/s on average, and its quadrupole couplings missed 83 measured ones of various elements, three of them Sb's, by 10% in the median."}, "notes": ["The parameters are for atoms at rest. Velocities are for the γ ray of 37.13 keV. The coupling is eQVzz, for the ground level's tabulated quadrupole moment Q of −543 mb (Stone, IAEA, INDC(NDS)-0833, 2021).", "The isomer shift is against InSb, from the density at the nucleus by a straight line that is fitted to the measured shifts of 16 sites. In our tests that line put InSb itself at +0.47 mm/s, and not at zero. How well it ranks similar crystals hasn't been tested.", "Spin–orbit coupling is left out, which can move the gradients at and beside Hf and Sb. In our tests it moved some heavy elements' by next to nothing, and Bi's in Bi₂Se₃ by over half."], "values": {"sites": {"Sb": {"isomer_shift_mm_per_s": 2.27, "quadrupole_coupling_mm_per_s": -6.16, "Vzz_1e21_V_per_m2": 14.1, "asymmetry": 0.75, "Vzz_axis": "at 61° to its shortest bond (to Hf)"}}}, "structure": {"cell": {"a": 11.037, "c": 5.581}, "sites": [["Hf", "4c", 0, 0.5, 0], ["Hf", "16k", 0.0759, 0.2149, 0.244], ["Nb", "2a", 0, 0, 0], ["Al", "2b", 0, 0, 0.5], ["Sb", "8j", 0.1634, 0.6634, 0.25]], "relaxed_in": "r²SCAN", "starting_structure": "a calculated one, made by putting other elements into a structure from the Materials Project or the Crystallography Open Database and relaxing it with the learned potential PET-OMat"}, "ground_state": {"method": "r²SCAN", "program": "dft", "energy_above_hull_meV_per_atom": 50, "magnetic_order": "none"}, "notes_on_the_results": {"notes": ["By Löwdin's projections, Sb's valence shell holds 1.43 s and 3.66 p electrons, of which the p orbital along the axis of Vzz holds 1.18 electrons, and the two across it 1.24 each on average. These counts move charge from anions to cations, so they compare only between sites with like neighbours, and to about 0.03 electron. In our tests an imbalance of under 0.2 electron followed the gradient poorly. In a few test crystals an s electron was worth about −19 mm/s of shift, and a p electron +1."]}, "run_times": {"this_property": ["r²SCAN single point with electric field gradients, 2 runs (16 atoms): 39 s (320 k-points) and 75 s (648 k-points) on 16 vCPUs (Intel Xeon).", "r²SCAN single point (16 atoms, 320 k-points): 66 s on 16 vCPUs (Intel Xeon).", "Together these used 48 vCPU-minutes."]}}